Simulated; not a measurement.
{"series": "A surface atom hands back one end group and leaves with two (the surface: Si(111), with one H on each top Si atom; the site: 1; the atom's bonds to the solid: 1; the added atom: Ge; the group that moves: OH)", "what_changes": "the atom's end groups", "about": "These values are gathered from the members' own records, and the series may have further members that aren't given here. A pair of members is compared in the methods that have both. The methods disagree on it if two put it in opposite orders, each by more than any stated margin, and it's otherwise too close to tell if one is within that margin. Signs are counted likewise. A percentage is null where the mean size is within the margin. Agreement between methods doesn't show that they're right.", "quantities": [{"quantity": "the largest rise on the whole way from the reactants to the products, any desorption included, in eV", "methods_and_checks": ["Plane-wave PAW DFT on slabs in VASP 6.6.1, with no zero-point terms. A learned potential proposed the structures, r²SCAN+rVV10 converged them, and any other method is a single point on those. Against seven measured activation energies of eliminations from silanes, halodisilanes and germanes in the gas, r²SCAN+rVV10 with zero-point terms was off by 0.18 eV on average (8%), and missed our mark on the changes between like reactions (0.28 eV off, or about 100% of their mean size). On those molecules ωB97M-V (7%) and CCSD(T) (5%) met our marks. Taking SiF₂, SiCl₂, GeCl₂ or GeBr₂ out of a whole dimer on a perfect (100) terrace needed about twice the energy that their measured desorption temperatures imply (2.1 eV or 93% more, for an assumed prefactor of 10¹⁴ per second), which missed our mark, so a real face probably loses them by another route. These checks, and any counts of repeated searches, are from calculations in our DFT code, another code. The quickest 26 of 28 steps that were searched afresh in both codes had the same sort of outcome, though in one a search found only a part of the path. Their r²SCAN+rVV10 barriers and other energies differed by a mean 0.018 eV (under 2%), and by at most 0.05 eV but for two reaction energies (0.13 and 0.28 eV), whose searches probably found different products. The other 2 weren't compared. RPBE has no dispersion term, so can put a state that dispersion binds, as it does a large adsorbed molecule, far too high. The methods' agreement is therefore also counted without it. A value “on a cluster” is a hybrid's on the slab, corrected to the named method on a cluster that is cut from it, and so isn't independent of that hybrid's."], "members": [{"member": "H(OH)₂", "r²SCAN+rVV10": 1.19, "CCSD(T) on a cluster": 1.33, "HSE06-D3(BJ)": 1.31, "rev-vdW-DF2": 1.01, "RPBE": 1.15, "ωB97M-V on a cluster": 1.22}, {"member": "H₂(OH)", "r²SCAN+rVV10": 1.67, "CCSD(T) on a cluster": 1.59, "HSE06-D3(BJ)": 1.77, "rev-vdW-DF2": 1.48, "RPBE": 1.25, "ωB97M-V on a cluster": 1.48}], "agreement": {"margin": 0.03, "all methods but CCSD(T) on a cluster and RPBE and ωB97M-V on a cluster": {"on_each_member's_sign": {"agree": 2, "disagree": 0}, "on_each_pair's_order": {"agree": 1, "disagree": 0}}, "all methods": {"on_each_member's_sign": {"agree": 2, "disagree": 0}, "on_each_pair's_order": {"agree": 1, "disagree": 0}}, "HSE06-D3(BJ) against r²SCAN+rVV10": {"on_each_member's_sign": {"agree": 2, "disagree": 0}, "on_each_pair's_order": {"agree": 1, "disagree": 0}, "mean_difference": 0.11, "mean_absolute_difference_as_percent_of_the_mean_size": 7.7, "mean_absolute_difference_in_changes_between_members_as_percent_of_their_mean_size": 4.2}, "rev-vdW-DF2 against r²SCAN+rVV10": {"on_each_member's_sign": {"agree": 2, "disagree": 0}, "on_each_pair's_order": {"agree": 1, "disagree": 0}, "mean_difference": -0.185, "mean_absolute_difference_as_percent_of_the_mean_size": 12.9, "mean_absolute_difference_in_changes_between_members_as_percent_of_their_mean_size": 2.1}, "CCSD(T) on a cluster against r²SCAN+rVV10": {"on_each_member's_sign": {"agree": 2, "disagree": 0}, "on_each_pair's_order": {"agree": 1, "disagree": 0}, "mean_difference": 0.03, "mean_absolute_difference_as_percent_of_the_mean_size": 7.7, "mean_absolute_difference_in_changes_between_members_as_percent_of_their_mean_size": 45.8}, "RPBE against r²SCAN+rVV10": {"on_each_member's_sign": {"agree": 2, "disagree": 0}, "on_each_pair's_order": {"agree": 1, "disagree": 0}, "mean_difference": -0.23, "mean_absolute_difference_as_percent_of_the_mean_size": 16.1, "mean_absolute_difference_in_changes_between_members_as_percent_of_their_mean_size": 79.2}, "ωB97M-V on a cluster against r²SCAN+rVV10": {"on_each_member's_sign": {"agree": 2, "disagree": 0}, "on_each_pair's_order": {"agree": 1, "disagree": 0}, "mean_difference": -0.08, "mean_absolute_difference_as_percent_of_the_mean_size": 7.7, "mean_absolute_difference_in_changes_between_members_as_percent_of_their_mean_size": 45.8}}}, {"quantity": "the reaction energy, in eV", "methods_and_checks": ["Plane-wave PAW DFT on slabs in VASP 6.6.1, with no zero-point terms. A learned potential proposed the structures, r²SCAN+rVV10 converged them, and any other method is a single point on those. Against seven measured activation energies of eliminations from silanes, halodisilanes and germanes in the gas, r²SCAN+rVV10 with zero-point terms was off by 0.18 eV on average (8%), and missed our mark on the changes between like reactions (0.28 eV off, or about 100% of their mean size). On those molecules ωB97M-V (7%) and CCSD(T) (5%) met our marks. Taking SiF₂, SiCl₂, GeCl₂ or GeBr₂ out of a whole dimer on a perfect (100) terrace needed about twice the energy that their measured desorption temperatures imply (2.1 eV or 93% more, for an assumed prefactor of 10¹⁴ per second), which missed our mark, so a real face probably loses them by another route. These checks, and any counts of repeated searches, are from calculations in our DFT code, another code. The quickest 26 of 28 steps that were searched afresh in both codes had the same sort of outcome, though in one a search found only a part of the path. Their r²SCAN+rVV10 barriers and other energies differed by a mean 0.018 eV (under 2%), and by at most 0.05 eV but for two reaction energies (0.13 and 0.28 eV), whose searches probably found different products. The other 2 weren't compared. RPBE has no dispersion term, so can put a state that dispersion binds, as it does a large adsorbed molecule, far too high. The methods' agreement is therefore also counted without it. A value “on a cluster” is a hybrid's on the slab, corrected to the named method on a cluster that is cut from it, and so isn't independent of that hybrid's."], "members": [{"member": "H(OH)₂", "r²SCAN+rVV10": 1.19, "CCSD(T) on a cluster": 1.16, "HSE06-D3(BJ)": 1.31, "rev-vdW-DF2": 0.96, "RPBE": 0.5, "ωB97M-V on a cluster": 1.05}, {"member": "H₂(OH)", "r²SCAN+rVV10": 1.67, "CCSD(T) on a cluster": 1.59, "HSE06-D3(BJ)": 1.77, "rev-vdW-DF2": 1.48, "RPBE": 1.09, "ωB97M-V on a cluster": 1.48}], "agreement": {"margin": 0.03, "all methods but CCSD(T) on a cluster and RPBE and ωB97M-V on a cluster": {"on_each_member's_sign": {"agree": 2, "disagree": 0}, "on_each_pair's_order": {"agree": 1, "disagree": 0}}, "all methods": {"on_each_member's_sign": {"agree": 2, "disagree": 0}, "on_each_pair's_order": {"agree": 1, "disagree": 0}}, "HSE06-D3(BJ) against r²SCAN+rVV10": {"on_each_member's_sign": {"agree": 2, "disagree": 0}, "on_each_pair's_order": {"agree": 1, "disagree": 0}, "mean_difference": 0.11, "mean_absolute_difference_as_percent_of_the_mean_size": 7.7, "mean_absolute_difference_in_changes_between_members_as_percent_of_their_mean_size": 4.2}, "rev-vdW-DF2 against r²SCAN+rVV10": {"on_each_member's_sign": {"agree": 2, "disagree": 0}, "on_each_pair's_order": {"agree": 1, "disagree": 0}, "mean_difference": -0.21, "mean_absolute_difference_as_percent_of_the_mean_size": 14.7, "mean_absolute_difference_in_changes_between_members_as_percent_of_their_mean_size": 8.3}, "CCSD(T) on a cluster against r²SCAN+rVV10": {"on_each_member's_sign": {"agree": 2, "disagree": 0}, "on_each_pair's_order": {"agree": 1, "disagree": 0}, "mean_difference": -0.055, "mean_absolute_difference_as_percent_of_the_mean_size": 3.8, "mean_absolute_difference_in_changes_between_members_as_percent_of_their_mean_size": 10.4}, "RPBE against r²SCAN+rVV10": {"on_each_member's_sign": {"agree": 2, "disagree": 0}, "on_each_pair's_order": {"agree": 1, "disagree": 0}, "mean_difference": -0.635, "mean_absolute_difference_as_percent_of_the_mean_size": 44.4, "mean_absolute_difference_in_changes_between_members_as_percent_of_their_mean_size": 22.9}, "ωB97M-V on a cluster against r²SCAN+rVV10": {"on_each_member's_sign": {"agree": 2, "disagree": 0}, "on_each_pair's_order": {"agree": 1, "disagree": 0}, "mean_difference": -0.165, "mean_absolute_difference_as_percent_of_the_mean_size": 11.5, "mean_absolute_difference_in_changes_between_members_as_percent_of_their_mean_size": 10.4}}}]}